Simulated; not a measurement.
{"title": "Diffusion of Sb through Ta₂N, by Ta vacancies", "series": ["Guests in Ta₂N, on the Ta site", "Sb in conducting nitrides, on a metal's site"], "method": "Plane-wave PAW DFT in our DFT code, in a neutral periodic cell of the ideal crystal, of fixed size, at 0 K, with no zero-point energy or spin–orbit coupling. The learned potential PET-OMat-S 1.0 proposed starting structures, and gives none of the values. r²SCAN relaxed them with quicker settings: a 2×2×2 k-mesh, a smearing of 0.2 eV, coarser grids, larger cores for a host's late metals, and plane waves that fade out around 390 eV. r²SCAN's energies are single points at those structures, on a 6×6×6 mesh (interpolated from a coarser one) with that cutoff at 510 eV and a search for lower electronic and magnetic states, and are extrapolated from a smearing of 0.1 eV to none. PBEsol, RPBE and optB86b-vdW gave single points on the coarse mesh, with spin only where r²SCAN has moments and with those structures stretched to each one's own lattice, and take r²SCAN's correction for the mesh. Tantalum has 13 valence electrons.", "search": "The potential found 30 forms and tried 135 paths between them. r²SCAN then made 21 relaxations, screened the saddles that could matter by single points, and made 17 climbing-image elastic bands, from bent starts. No saddle's vibrations were calculated. The search allows one vacancy, within 5.5 Å of the guest, and at most one host atom on a wrong site, so it leaves out clusters of vacancies. This is diffusion through the perfect lattice, while in a real film grain boundaries are often much faster.", "definitions": "The migration barrier is the highest saddle of the lowest path found on which the guest can travel without end, over the defect's lowest form. The pair has to travel as a whole, so the vacancy must also get round the guest, or leave it and come back. A binding energy is positive where the two attract. The activation energies are the highest saddle over the lone guest on its site, with and without the cost of making the vacancy, and hold at low temperature while few guests are paired. But where a vacancy costs less than the binding energy, most guests on these sites are paired in equilibrium, so the one with equilibrium vacancies counts from the pair, and equals the migration barrier. Clusters aren't allowed for. A guest that prefers another sort of site has to pay that difference too. A removed host atom goes to a reservoir at either of two limits. Each is where the host meets that pure element (body-centred cubic Ta; N₂ gas) or, if that comes first, where the other element's vacancies cost nothing. Each method has its own limits, which are named as in r²SCAN. These are outer bounds, which ignore antisites, the host's other compounds and any that the guest would form. A relaxation volume is by how much the defect would swell the crystal at a fixed shape (which the bulk modulus also assumes), and directions are on the conventional cell's three axes.", "known_errors": "Against measurements, the main method's activation energies with equilibrium vacancies, taken at a pure element's chemical potential or midway between the two and not at these records' narrower limits, were 51% off on average (2.25 eV, and at worst 101% too high, for Mo in MoSi₂) for 10 cases in TiC, ZrC, NbC, NiAl, MoSi₂, TiSi₂, CoSi₂ and TiN, and 9 were too high. That misses our mark for the values. The other functionals erred alike. The cell's size and the search's limits explain a part. The rest, which wasn't tested, is probably that real samples are off stoichiometry, and diffuse by clusters of defects or along boundaries. So diffusion in a real film may be many decades faster. The barrier wasn't checked apart from the other terms. In tests, a final mesh 1.6 times as dense moved 9 barriers by 0.01 eV on average (0.4% of their size, and 0.03 eV at most), and 21 vacancies' formation energies by 0.03 eV on average (1.4% of their size, and 0.13 eV at most). Cells of twice the size moved 14 barriers by 0.09 eV on average (3.0% of their size, and 0.39 eV at most), and 12 vacancies' formation energies by 0.07 eV on average (2.3% of their size, and 0.29 eV at most). VASP in our DFT code's place moved 7 barriers by 0.01 eV on average (0.3% of their size, and 0.02 eV at most), and 4 vacancies' formation energies by 0.01 eV on average (0.3% of their size, and 0.02 eV at most). The search can miss a lower path or form. Of 53 routes that a test searched again, twice as hard and with other potentials, 4 ended with a saddle or a resting form over 0.1 eV lower, and 2 with one that much higher, by up to 23% of the barrier. Binding energies are less sure in proportion. The denser mesh moved 7 of them by 0.03 eV on average (9% of their size, and 0.06 eV at most), and the larger cells moved 10 by 0.04 eV (10%, and 0.14 eV at most).", "doubts": ["Some of these results are doubtful; see the notes after them."], "host": {"name": "Ta₂N", "structure": "ε-Fe₂N type, a hexagonal metal with half its octahedral holes filled", "space_group": "P-31m (162)", "r²SCAN lattice constants, Å": [5.29, 5.29, 4.931], "r²SCAN bulk modulus, GPa": 298, "supercell": "108 sites, at least 11.67 Å from their images", "formation energy, eV per atom": {"r²SCAN": -1.03, "PBEsol": -1.06, "RPBE": -0.78, "optB86b-vdW": -1.03}, "r²SCAN mean Bader charges, e": {"Ta": 0.93, "N": -1.86}, "r²SCAN chemical potentials, in eV from the pure elements'": {"Ta-rich": {"Ta": 0.0, "N": -3.09}, "N-rich": {"Ta": -1.54, "N": 0.0}}}, "values": {"migration barrier, eV": {"r²SCAN": 4.38, "PBEsol": 4.24, "RPBE": 4.05, "optB86b-vdW": 4.2}, "vacancy's formation energy, eV": {"against pure Ta": {"r²SCAN": 2.55, "PBEsol": 2.77, "RPBE": 2.24, "optB86b-vdW": 2.67}, "Ta-rich": {"r²SCAN": 2.55, "PBEsol": 2.77, "RPBE": 2.24, "optB86b-vdW": 2.67}, "N-rich": {"r²SCAN": 1.0, "PBEsol": 1.18, "RPBE": 1.06, "optB86b-vdW": 1.12}}, "activation energy with equilibrium vacancies, eV": {"Ta-rich": {"r²SCAN": 5.41, "PBEsol": 5.7, "RPBE": 4.96, "optB86b-vdW": 5.47}, "N-rich": {"r²SCAN": 4.38, "PBEsol": 4.24, "RPBE": 4.05, "optB86b-vdW": 4.2}}, "binding energy of the lowest pair, eV": {"r²SCAN": 1.52, "PBEsol": 1.31, "RPBE": 1.33, "optB86b-vdW": 1.39}, "activation energy at a fixed concentration of vacancies, eV": {"r²SCAN": 2.86, "PBEsol": 2.93, "RPBE": 2.72, "optB86b-vdW": 2.81}, "r²SCAN binding energy of a pair 4.93 Å apart, partly with the quicker settings, eV": -0.01, "the path's highest hop that moves the guest": {"in which": "an atom of Ta moves 3.0 Å and the guest moves 1.33 Å", "its top over the lowest pair, eV": {"r²SCAN": 4.13, "PBEsol": 4.11, "RPBE": 3.85, "optB86b-vdW": 3.98}}, "directions": "That barrier is for travel within the (0 0 1) plane or any equivalent. A vacancy that goes further than 5.5 Å from the guest wasn't tried, and might open more directions at that barrier.", "migration barrier in all three dimensions (an upper bound), eV": {"r²SCAN": 4.57, "PBEsol": 4.43, "RPBE": 4.24, "optB86b-vdW": 4.38}, "agreement": "r²SCAN, PBEsol, RPBE and optB86b-vdW put the migration barrier from 4.05 to 4.38 eV, a spread of 8% of r²SCAN's value."}, "rates": {"about": "Each is log₁₀ of a rate in s⁻¹, as ν exp(−E/kT) with that functional's energy. ν is 3.2 THz, the frequency in a sine-shaped well of the limiting hop's r²SCAN height, length and mass. That leaves out the entropy and the number of equivalent hops, which can add two or more decades, and an error of 0.1 eV is 0.75 decades at 400 °C.", "one pair's passages over the highest saddle": {"100 °C": {"r²SCAN": -46.7, "PBEsol": -44.8, "RPBE": -42.3, "optB86b-vdW": -44.2}, "400 °C": {"r²SCAN": -20.3, "PBEsol": -19.3, "RPBE": -17.8, "optB86b-vdW": -18.9}, "800 °C": {"r²SCAN": -8.1, "PBEsol": -7.4, "RPBE": -6.5, "optB86b-vdW": -7.2}}}, "the lowest form, in r²SCAN": {"form": "The guest lies off the sites, 1.22 Å from the nearest. Empty or shared sites: N (1.2 Å from the guest), Ta (1.2 Å from the guest), Ta (1.9 Å from the guest). An atom of N (3.1 Å from the guest) lies off the sites, 2.08 Å from an atom of Ta.", "guest's nearest atoms' distances, Å": {"Ta": [2.61, 2.68, 2.88, 2.94, 2.95, 3.23], "N": [3.01, 3.06, 3.32, 3.32]}, "guest's Bader charge, e": -0.66, "guest's Bader volume, Å³": 25.5, "guest's moment, μB": 0.0, "relaxation volume, Å³": 3.4, "atoms around the guest (x y z from it, Å)": "Ta 0.25 2.12 1.51; Ta 2.13 -1.29 -1.01; Ta -2.42 0.37 1.50; Ta -0.58 -2.69 -1.04; Ta 2.03 1.92 -0.96; N -1.50 -1.24 -2.29; N 1.19 -2.82 0.17; Ta 2.88 0.38 1.42; N -1.53 -1.12 2.72; N -1.49 1.94 -2.24"}, "the highest saddle, in r²SCAN": {"on a hop in which": "an atom of Ta moves 2.85 Å", "that atom's nearest atoms' distances, Å": {"N": [2.08, 2.56, 2.58], "Ta": [2.59, 2.59]}, "guest's nearest atoms' distances, Å": {"N": [2.25, 2.46, 2.49], "Ta": [2.82, 2.92]}, "guest's Bader charge, e": -0.02, "guest's Bader volume, Å³": 20.2, "guest's moment, μB": 0.0, "relaxation volume, Å³": 4.4, "atoms around the guest (x y z from it, Å)": "N -0.69 -1.52 -1.50; N 2.12 0.16 1.24; N -0.75 1.87 -1.48; Ta -1.58 0.15 2.33; Ta 1.12 -1.36 2.33; Ta 0.15 -2.92 -0.16; Ta -2.41 1.67 -0.16; Ta -1.55 0.10 -2.59; Ta 1.09 1.69 2.31; Ta 2.83 -1.37 -0.09; Ta 1.07 -1.41 -2.64; Ta 0.19 3.25 -0.15; Ta 2.81 1.65 -0.10; Ta 1.01 1.67 -2.62"}, "path": {"about": "Energies here are r²SCAN's with the quicker settings, over form A, which is the lowest with the final ones. These hops can be repeated without end, and each round advances the guest by 2.65 Å along [0 1 0] on average.", "forms": {"A": {"energy, eV": 0.0, "form": "The guest lies off the sites, 1.22 Å from the nearest. Empty or shared sites: N (1.2 Å from the guest), Ta (1.2 Å from the guest), Ta (1.9 Å from the guest). An atom of N (3.1 Å from the guest) lies off the sites, 2.08 Å from an atom of Ta."}, "B": {"energy, eV": 1.09, "form": "The guest lies off the sites, 1.22 Å from the nearest. Empty or shared sites: Ta (1.2 Å from the guest), N (1.4 Å from the guest), Ta (1.8 Å from the guest). An atom of N (2.3 Å from the guest) lies off the sites, 1.96 Å from an atom of Ta."}, "C": {"energy, eV": 0.55, "form": "The guest lies off the sites, 1.57 Å from the nearest. Empty sites: Ta (1.6 Å from the guest), Ta (1.6 Å from the guest)."}, "D": {"energy, eV": 2.35, "form": "The guest is on a site of Ta, 0.45 Å from its centre. Empty or shared sites: N (1.7 Å from the guest), Ta (5.1 Å from the guest). An atom of N (3.1 Å from the guest) lies off the sites, 1.93 Å from an atom of Ta."}, "E": {"energy, eV": 1.41, "form": "The guest is on a site of Ta, 0.17 Å from its centre. Empty site: Ta (5.2 Å from the guest)."}, "F": {"energy, eV": 0.89, "form": "The guest is on a site of Ta, 0.5 Å from its centre. Empty site: Ta (2.6 Å from the guest)."}, "G": {"energy, eV": 1.22, "form": "The guest is on a site of Ta, 0.27 Å from its centre. Empty site: Ta (2.8 Å from the guest)."}, "H": {"energy, eV": 1.48, "form": "The guest is on a site of Ta, 0.18 Å from its centre. Empty site: Ta (5.1 Å from the guest)."}, "I": {"energy, eV": 0.18, "form": "The guest lies off the sites, 1.5 Å from the nearest. Empty sites: Ta (1.5 Å from the guest), Ta (1.5 Å from the guest)."}}, "hops": [{"from": "A", "to": "B", "in which": "an atom of N moves 2.03 Å", "top, eV": 2.63}, {"from": "B", "to": "C", "in which": "an atom of N moves 1.72 Å", "top, eV": 1.84}, {"from": "C", "to": "B", "in which": "an atom of N moves 1.72 Å", "top, eV": 1.84}, {"from": "B", "to": "D", "in which": "an atom of Ta moves 2.85 Å", "top, eV": 4.1}, {"from": "D", "to": "E", "in which": "an atom of N moves 1.63 Å", "top, eV": 3.21}, {"from": "E", "to": "F", "in which": "an atom of Ta moves 2.82 Å", "top, eV": 4.24}, {"from": "F", "to": "G", "in which": "the guest moves 2.36 Å", "top, eV": 1.48}, {"from": "G", "to": "H", "in which": "an atom of Ta moves 2.85 Å", "top, eV": 4.33}, {"from": "H", "to": "I", "in which": "an atom of Ta moves 3.0 Å and the guest moves 1.33 Å", "top, eV": 4.07}, {"from": "I", "to": "H", "in which": "an atom of Ta moves 3.0 Å and the guest moves 1.33 Å", "top, eV": 4.07}, {"from": "H", "to": "G", "in which": "an atom of Ta moves 2.85 Å", "top, eV": 4.33}, {"from": "G", "to": "F", "in which": "the guest moves 2.36 Å", "top, eV": 1.48}, {"from": "F", "to": "E", "in which": "an atom of Ta moves 2.82 Å", "top, eV": 4.24}, {"from": "E", "to": "D", "in which": "an atom of N moves 1.63 Å", "top, eV": 3.21}, {"from": "D", "to": "B", "in which": "an atom of Ta moves 2.85 Å", "top, eV": 4.1}, {"from": "B", "to": "A", "in which": "an atom of N moves 2.03 Å", "top, eV": 2.63}]}, "notes_on_the_results": {"doubts": ["The host's atoms are arranged otherwise in the lowest pair than round the lone vacancy. The other methods take r²SCAN's choice for each, which may itself make their binding energies differ."]}, "run_times": ["r²SCAN relaxation of the perfect supercell, in our DFT code (108 atoms): 62 s on 16 vCPUs (AMD EPYC).", "r²SCAN single points at the full cutoff, on the fine mesh with a search for lower electronic states, and on the coarse mesh, in our DFT code, 2 runs (107 to 108 atoms): 356 to 373 s each on 32 vCPUs (AMD EPYC).", "single points in PBEsol, RPBE, optB86b-vdW, in our DFT code, 2 runs (107 to 108 atoms): 112 to 140 s each on 8 vCPUs (AMD EPYC).", "relaxations of a reference crystal or molecule in each functional, in our DFT code, 8 runs (1 to 9 atoms): 5 to 60 s each on 8 vCPUs (AMD EPYC).", "a search for forms and paths with the learned potential PET-OMat-S 1.0, which only proposes structures (107 atoms): 1,288 s on 8 vCPUs (Intel Xeon).", "a stretch of the search for the lowest path, which is many r²SCAN relaxations and elastic bands, in our DFT code (107 atoms): 429 s on one H100.", "r²SCAN single points at the full cutoff, on the fine mesh with a search for lower electronic states, and on the coarse mesh, in our DFT code, 8 runs (107 to 108 atoms): 33 to 44 s each on one H100.", "single points in PBEsol, RPBE, optB86b-vdW, in our DFT code, 2 runs (107 to 108 atoms): 14 to 39 s each on one H100.", "a search for single sites' forms with the learned potential PET-OMat-S 1.0, which only proposes structures, 2 runs (107 to 108 atoms): 58 to 506 s each on 4 vCPUs (AMD EPYC).", "r²SCAN relaxations of one site, in our DFT code, 2 runs (107 to 108 atoms): 98 to 264 s each on 8 vCPUs (AMD EPYC, AMD EPYC 9755)."]}